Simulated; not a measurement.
{"formula": "RbPaPo3", "space_group": "P6_3/mmc", "property": "electric field gradients and quadrupole couplings", "method": {"name": "r²SCAN+rVV10", "program": "dft", "known_error": "In our tests on 74 crystals, 83 quadrupole couplings of various elements lay typically 10% from the measured ones, and within 25% four times in five, though small ones can be far off."}, "notes": ["The gradients are for atoms at rest. Vzz is the tensor's principal value of largest size. A coupling is the size of eQVzz/h, for the isotope's tabulated quadrupole moment Q (Stone, IAEA, INDC(NDS)-0833, 2021).", "Spin–orbit coupling is left out, which can move the gradients at and beside Pa and Po. In our tests it moved some heavy elements' by next to nothing, and Bi's in Bi₂Se₃ by over half.", "We haven't compared a gradient at Po with measurement, so the known error doesn't cover it.", "The remaining notes are on the crystal's structure and ground state.", "Nearly all the compounds of Po from which the hull is built are copies of like elements' compounds, so a missing competing phase is likelier than usual.", "Few compounds of Pa have been made, so a missing competing phase is likelier than usual.", "DFT can miss strong correlation in the 5f bands of protactinium, so the real states at the Fermi level may be quite different.", "The ground state's two gaps alone don't show whether spin–orbit coupling has inverted the bands."], "caution": "Some of these results are doubtful; see the notes after them.", "structure": {"cell": {"a": 8.151, "c": 7.515}, "sites": [["Rb", "2c", "1/3", "2/3", 0.25], ["Pa", "2a", 0, 0, 0], ["Po", "6h", 0.8257, 0.6514, 0.25]], "relaxed_in": "r²SCAN+rVV10", "starting_structure": "a guess, made by putting other elements into another crystal's structure, with its cell estimated from like compounds, by learned potentials and a fit to DFT's volumes"}, "values": {"sites": {"Rb": {"Vzz_1e21_V_per_m2": 1.91, "asymmetry": 0.0, "Vzz_axis": "along c", "isotope": "87Rb", "quadrupole_coupling_size_MHz": 6.17, "highest_NQR_line_MHz": 3.08}, "Pa": {"Vzz_1e21_V_per_m2": null}, "Po": {"Vzz_1e21_V_per_m2": -11.6, "asymmetry": 0.1}}}, "ground_state": {"method": "r²SCAN+rVV10", "program": "dft", "energy_above_hull_meV_per_atom": 54, "magnetic_order": "none"}, "notes_on_the_results": {"notes": ["In 10²¹ V/m², Vzz comes out as −25.5 (asymmetry 0.00) at Pa. That isn't given as a value, since the f shell may be partly filled, and this calculation can't be relied on for which of its orbitals are filled.", "At Po, a coarser mesh of k-points may change the gradient by up to a quarter, or by 0.04 × 10²¹ V/m² where it is small.", "The remaining notes are on the crystal's structure and ground state.", "The ground state's bands, in r²SCAN+rVV10, touch or overlap only slightly, and that functional can close a real gap."]}, "run_times": {"this_property": ["r²SCAN+rVV10 single point with electric field gradients, 2 runs (10 atoms): 21 s (1,100 k-points) and 33 s (576 k-points) on 16 vCPUs."]}}